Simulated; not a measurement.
{"formula": "C20H42S2", "space_group": "P-1", "property": "band gap", "method": {"name": "HSE06, without phonons or spin–orbit coupling, but for the values that name the coupling", "program": "dft", "known_error": "In our tests on crystals of molecules or rare-gas atoms, HSE06's gap was 2 to 4.6 eV narrower than our G₀W₀'s and 3.8 narrower than one measured band gap, though 0.3 above one edge of absorption."}, "notes": ["Coordinates of k are in the reciprocal axes of the conventional cell."], "structure": {"cell": {"a": 3.978, "b": 5.195, "c": 23.574, "alpha": 86.84, "beta": 87, "gamma": 87.79}, "sites": [["C", "2i", 0.0284, 0.4631, 0.1408], ["C", "2i", 0.0458, 0.3716, 0.487], ["C", "2i", 0.08, 0.2811, 0.8338], ["C", "2i", 0.1702, 0.5031, 0.08], ["C", "2i", 0.1954, 0.4002, 0.4263], ["C", "2i", 0.2266, 0.3125, 0.7729], ["C", "2i", 0.2871, 0.1433, 0.4004], ["C", "2i", 0.3225, 0.056, 0.747], ["C", "2i", 0.4364, 0.1719, 0.3396], ["C", "2i", 0.471, 0.0849, 0.6863], ["H", "2i", 0.0197, 0.4108, 0.9479], ["H", "2i", 0.0158, 0.5097, 0.3996], ["H", "2i", 0.0435, 0.4192, 0.7464], ["H", "2i", 0.1373, 0.8432, 0.165], ["H", "2i", 0.1786, 0.7453, 0.5121], ["H", "2i", 0.1852, 0.6646, 0.8582], ["H", "2i", 0.0672, 0.0776, 0.0525], ["H", "2i", 0.0629, 0.0263, 0.4013], ["H", "2i", 0.1001, 0.937, 0.7481], ["H", "2i", 0.2189, 0.363, 0.1668], ["H", "2i", 0.2253, 0.2619, 0.5137], ["H", "2i", 0.2652, 0.1781, 0.8604], ["H", "2i", 0.2563, 0.281, 0.313], ["H", "2i", 0.2904, 0.1937, 0.6597], ["H", "2i", 0.3791, 0.6345, 0.0777], ["H", "2i", 0.4197, 0.5171, 0.4254], ["H", "2i", 0.4482, 0.4323, 0.7716], ["H", "2i", 0.3053, 0.7975, 0.3148], ["H", "2i", 0.3397, 0.7107, 0.6613], ["H", "2i", 0.4669, 0.0338, 0.427], ["H", "2i", 0.5039, 0.9487, 0.7738], ["S", "2i", 0.3504, 0.2128, 0.0487]], "relaxed_in": "r²SCAN+rVV10", "starting_structure": "a measured one from the Crystallography Open Database"}, "values": {"band_gap_eV": 5.65, "gap_type": "indirect", "valence_top_at": "zone-boundary point k = (0.5, 0.5, 0)", "conduction_bottom_at": "Γ", "least_direct_gap_eV": 5.86, "least_direct_gap_at": "zone-boundary point k = (0.5, 0, 0)", "band_gap_with_spin_orbit_eV": 5.65}, "ground_state": {"method": "r²SCAN+rVV10", "program": "dft", "energy_above_hull_meV_per_atom": 37, "band_gap_eV": 4.66, "magnetic_order": "none"}, "notes_on_the_results": {"notes": ["Spin–orbit coupling doesn't change the gap in r²SCAN on this structure, and so is taken not to change HSE06's.", "The remaining notes are on the crystal's structure and ground state.", "Its volume ends 10% smaller than in the measured structure from which it began. The calculation leaves out thermal and zero-point expansion."]}, "run_times": {"this_property": ["HSE06 single point with band energies (64 atoms, 18 k-points, bands at 7 k-points): 20 s on 16 vCPUs (AMD EPYC).", "r²SCAN single point, 2 runs (64 atoms): 7 s (24 k-points) and 13 s (80 k-points) on 16 vCPUs (AMD EPYC).", "r²SCAN single point with band energies, 2 runs (64 atoms, 24 k-points): 12 s (bands at 42 k-points) and 13 s (bands at 82 k-points) on 16 vCPUs (AMD EPYC).", "r²SCAN+SOC single point with band energies (64 atoms, 24 k-points, with a search for the band edges over many further k-points): 24 s on 16 vCPUs (Intel Xeon).", "Together these used 24 vCPU-minutes.", "Of these, the runs added for a study of the band edges with spin–orbit coupling (methods run: r²SCAN, r²SCAN+SOC) used 18 vCPU-minutes.", "A calculation may also rest on runs that weren't added for it."]}}